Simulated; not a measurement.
{"series": "Ni(CH2CHCH2)2* → Ni(CH2CHCH2)* + CH2CHCH2* on δ-Ni₂Si(100)", "what_changes": "the layer that covers the face", "about": "These values are gathered from the members' own records, and the series may have further members that aren't given here. A pair of members is compared in the methods that have both. The methods disagree on it if two put it in opposite orders, each by more than any stated margin, and it's otherwise too close to tell if one is within that margin. Signs are counted likewise. A percentage is null where the mean size is within the margin. Agreement between methods doesn't show that they're right.", "quantities": [{"quantity": "the top above the free molecule, in eV", "methods_and_checks": ["Plane-wave PAW DFT. rev-vdW-DF2 made the structures and vibrations, from starts that learned potentials proposed, and r²SCAN+rVV10, optB88-vdW and RPBE are single points on those structures. optB88-vdW is close kin to rev-vdW-DF2, so their agreement shows little. RPBE has no dispersion, so it binds large fragments too weakly, to the slab and to each other. A star marks what is adsorbed. Energies are electronic, with no zero-point energy unless they say so. PET-MAD ran with D3 dispersion. A covered cell keeps its whole layer, and no barrier to getting through that is counted. Against 15 barriers of small molecules on Ru, Rh, Ir and NiAl, derived from measurements (three are those of functionals that match molecular beams, one of them RPBE), the mean absolute error was 0.41 eV (46% of the mean size) in rev-vdW-DF2, 0.50 (55%) in r²SCAN+rVV10, 0.35 (39%) in optB88-vdW and 0.16 (18%) in RPBE. On average rev-vdW-DF2 put the 7 from the gas 0.56 eV (77%) too low, the 5 splittings on the surface 0.29 eV (31%) too low and the 3 recombinations 0.28 eV (22%) too high. In rev-vdW-DF2, 29 differences between them of over 0.2 eV (0.87 on average) were 58% off, and 86% had the right sign. So rev-vdW-DF2 missed our pass mark (0.2 eV and 25%, with differences under 50% off and 85% right in sign). RPBE met it. Trends between faces are barely tested. No measured case had a halogen, a precursor or a large ligand, or was on Mo or a silicide. That check is of clean faces. Among spectators only two values were checked, water's binding among O on Ru and CO's barrier to burning among O on Rh (with 0.44 of a layer, against the measured 0.5), and the mean absolute error was 0.18 eV (20% of the mean size) in rev-vdW-DF2, 0.33 (37%) in r²SCAN+rVV10, 0.18 (21%) in optB88-vdW and 0.27 (30%) in RPBE. These are too few for a pass."], "members": [{"member": "none", "rev-vdW-DF2": -2.71, "r²SCAN+rVV10": -3.03, "optB88-vdW": -2.57, "RPBE": -1.05}, {"member": "CH2CHCH2*, 3 in the cell, or 2.9 a nm²", "note": "Its own record lists doubts.", "rev-vdW-DF2": -0.03, "r²SCAN+rVV10": -0.29, "optB88-vdW": 0.0, "RPBE": 2.32}, {"member": "N(CH3)2*, 3 in the cell, or 2.9 a nm²", "note": "The reactants are still whole on both sides of this saddle, so it only changes how they're bound. Its own record lists doubts. ", "rev-vdW-DF2": -1.16, "r²SCAN+rVV10": -1.5, "optB88-vdW": -1.04, "RPBE": 1.07}, {"member": "I*, 5 in the cell, or 4.8 a nm²", "note": "Its own record lists doubts. ", "rev-vdW-DF2": -0.76, "r²SCAN+rVV10": -0.96, "optB88-vdW": -0.66, "RPBE": 2.01}, {"member": "Cl*, 6 in the cell, or 5.7 a nm²", "note": "Its own record lists doubts.", "rev-vdW-DF2": -1.19, "r²SCAN+rVV10": -1.52, "optB88-vdW": -1.19, "RPBE": 1.27}, {"member": "CH3*, 7 in the cell, or 6.7 a nm²", "note": "Its own record lists doubts. ", "rev-vdW-DF2": 1.06, "r²SCAN+rVV10": 0.89, "optB88-vdW": 0.93, "RPBE": 3.05}, {"member": "H*, 8 in the cell, or 7.6 a nm²", "rev-vdW-DF2": -2.33, "r²SCAN+rVV10": -2.54, "optB88-vdW": -2.39, "RPBE": -0.67}, {"member": "Si*, 14 in the cell, or 13.4 a nm²", "note": "Its own record lists doubts.", "rev-vdW-DF2": -2.64, "r²SCAN+rVV10": -3.03, "optB88-vdW": -2.7, "RPBE": -1.22}, {"member": "Ni*, 24 in the cell, or 22.9 a nm²", "note": "On the lowest proposed path DFT found no saddle, and its start relaxed straight to the products. Its own record lists doubts.", "rev-vdW-DF2": -3.51, "r²SCAN+rVV10": -3.69, "optB88-vdW": -3.47, "RPBE": -1.65}], "agreement": {"margin": 0.05, "all methods but RPBE": {"on_each_member's_sign": {"agree": 8, "disagree": 0, "too_close_to_tell": 1}, "on_each_pair's_order": {"agree": 34, "disagree": 1, "too_close_to_tell": 1}}, "all methods": {"on_each_member's_sign": {"agree": 5, "disagree": 4}, "on_each_pair's_order": {"agree": 34, "disagree": 2}}, "r²SCAN+rVV10 against rev-vdW-DF2": {"on_each_member's_sign": {"agree": 8, "disagree": 0, "too_close_to_tell": 1}, "on_each_pair's_order": {"agree": 34, "disagree": 0, "too_close_to_tell": 2}, "mean_difference": -0.267, "mean_absolute_difference_as_percent_of_the_mean_size": 15.6, "mean_absolute_difference_in_changes_between_members_as_percent_of_their_mean_size": 5.5}, "optB88-vdW against rev-vdW-DF2": {"on_each_member's_sign": {"agree": 8, "disagree": 0, "too_close_to_tell": 1}, "on_each_pair's_order": {"agree": 34, "disagree": 1, "too_close_to_tell": 1}, "mean_difference": 0.02, "mean_absolute_difference_as_percent_of_the_mean_size": 4.4, "mean_absolute_difference_in_changes_between_members_as_percent_of_their_mean_size": 6.3}, "RPBE against rev-vdW-DF2": {"on_each_member's_sign": {"agree": 5, "disagree": 3, "too_close_to_tell": 1}, "on_each_pair's_order": {"agree": 34, "disagree": 1, "too_close_to_tell": 1}, "mean_difference": 2.04, "mean_absolute_difference_as_percent_of_the_mean_size": 119.6, "mean_absolute_difference_in_changes_between_members_as_percent_of_their_mean_size": 30.6}}}]}